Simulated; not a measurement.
{"formula": "Ba2MnSe2F2", "space_group": "P-4m2", "property": "electronic permittivity and Born charges", "method": {"name": "HSE06 perturbation theory, with the ions held, on the structure from r²SCAN, in its magnetic order", "program": "dft", "known_error": "In our tests of HSE06 on 15 magnetic insulators, beside four in which it gave no value or didn't finish, the electronic permittivity was typically 6% from the measured one, and no crystal's mean error was much over 10%, except in two compounds of Eu, whose values were 20 and 51% too high."}, "notes": ["The indices and the reflectance, at normal incidence, hold well below the gap and above the vibrations, and the polarisability is by Clausius and Mossotti's relation. A single permittivity is a mean over directions, and the single index and the reflectance follow from the mean electronic permittivity. The principal indices are listed lowest first, and the birefringence is their spread.", "Tensors have x along a and y in the plane of a and b, and a Born tensor is that of the atom at its site's listed position, with a row for each direction of the field. An element's sites are numbered in the structure's order.", "The structure's stability wasn't tested in HSE06.", "The remaining notes are on the crystal's structure and ground state.", "r²SCAN can choose the wrong magnetic order, or give one to a crystal that really has none."], "caution": "The crystal's structure or ground state is in some doubt; see the notes after the results.", "structure": {"cell": {"a": 4.242, "c": 9.375}, "sites": [["Ba", "2g", 0, 0.5, 0.3337], ["Mn", "1a", 0, 0, 0], ["Se", "2g", 0, 0.5, 0.8447], ["F", "1c", 0.5, 0.5, 0.5], ["F", "1d", 0, 0, 0.5]], "relaxed_in": "r²SCAN", "starting_structure": "a calculated one from the Open Quantum Materials Database"}, "values": {"electronic_permittivity": 4.24, "refractive_index": 2.06, "principal_refractive_indices": [1.934, 2.118, 2.118], "birefringence": 0.184, "reflectance_below_the_gap": 0.12, "electronic_polarisability_Å3_per_formula_unit": 20.9, "electronic_permittivity_tensor": [[4.49, 0, 0], [0, 4.49, 0], [0, 0, 3.74]], "born_charges_e": [{"site": "Ba", "mean": 2.83, "tensor": [[2.7, 0, 0], [0, 2.64, 0], [0, 0, 3.15]]}, {"site": "Mn", "mean": 1.79, "tensor": [[2.14, 0, 0], [0, 2.14, 0], [0, 0, 1.09]]}, {"site": "Se", "mean": -2.09, "tensor": [[-1.54, 0, 0], [0, -3.19, 0], [0, 0, -1.55]]}, {"site": "F1", "mean": -1.64, "tensor": [[-1.38, 0, 0], [0, -1.38, 0], [0, 0, -2.15]]}, {"site": "F2", "mean": -1.63, "tensor": [[-1.37, 0, 0], [0, -1.37, 0], [0, 0, -2.15]]}]}, "ground_state": {"method": "r²SCAN", "program": "dft", "energy_above_hull_meV_per_atom": 7, "magnetic_order": "antiferromagnetic"}, "notes_on_the_results": {"notes": ["The remaining notes are on the crystal's structure and ground state.", "Without a U, the gap in r²SCAN of a compound with moments on an open d shell can be several times too narrow."]}, "run_times": {"this_property": ["HSE06 single point (14 atoms, 3×3×3 k-mesh, spin-polarised): 36 s on 16 vCPUs (AMD EPYC).", "HSE06 DFPT permittivity and Born charges with their ground state (14 atoms, 3×3×3 k-mesh, further k-points of its own for the field's response, spin-polarised): 5.4 min on 32 vCPUs (Intel Xeon).", "Together these used 3.0 vCPU-hours."]}}